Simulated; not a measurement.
{"formula": "Rb2AgAuBr6", "space_group": "I4/mmm", "property": "Mössbauer parameters", "of": {"nucleus": "197Au"}, "method": {"name": "r²SCAN+rVV10", "program": "dft", "known_error": "Those of linear gold(I) were 11 to 38% too small, and those of square-planar gold(III) up to 1.9 mm/s off, most of all where the measured one is near zero."}, "notes": ["Spin–orbit coupling is left out, which can move the gradients at and beside Au. In our tests it moved some heavy elements' by next to nothing, and Bi's in Bi₂Se₃ by over half.", "The remaining notes are on the crystal's structure and ground state.", "r²SCAN+rVV10 puts Cu's and Ag's filled d levels too high, so such a compound's gap is typically 1 to 2 eV too narrow, and can close."], "values": {"sites": {"Au": {"isomer_shift_mm_per_s": null, "quadrupole_splitting_mm_per_s": -0.3, "Vzz_1e21_V_per_m2": -2.8, "asymmetry": 0, "Vzz_axis": "along c"}}}, "structure": {"cell": {"a": 7.508, "c": 11.313}, "sites": [["Rb", "4d", 0, 0.5, 0.25], ["Ag", "2a", 0, 0, 0], ["Au", "2b", 0, 0, 0.5], ["Br", "4e", 0, 0, 0.2236], ["Br", "8h", 0.2657, 0.2657, 0]], "relaxed_in": "r²SCAN+rVV10", "starting_structure": "a calculated one from the Alexandria database"}, "ground_state": {"method": "r²SCAN+rVV10", "program": "dft", "energy_above_hull_meV_per_atom": 0, "magnetic_order": "none"}, "notes_on_the_results": {"notes": ["The parameters are for atoms at rest. Velocities are for the γ ray of 77.3 keV. The splitting has the sign of eQVzz, for the ground level's tabulated quadrupole moment Q of +547 mb (Stone, IAEA, INDC(NDS)-0833, 2021).", "At Au the isomer shift comes out as −0.56 mm/s.", "By Löwdin's projections in the DFT code, Au's d orbitals hold 9.44 electrons, and dxy + dx²−y² − (dxz + dyz)/2 − dz² is −0.42, with z along the axis of Vzz. These counts move charge from anions to cations, so they compare only between sites with like neighbours, and to about 0.03 electron. A positive imbalance makes Vzz more positive, but uneven p orbitals, which aren't counted, often outweigh it.", "The isomer shift is against a source in Pt, from the density at the nucleus by a straight line that is fitted to the measured shifts of 12 sites. It misses those by nearly a fifth of their range, so the shift isn't given as a value."]}, "run_times": {"this_property": ["r²SCAN+rVV10 single point with electric field gradients (10 atoms, 5×5×5 k-mesh): 30 s on 4 vCPUs (Intel Xeon).", "r²SCAN+rVV10 single point (10 atoms, 5×5×5 k-mesh): 19 s on 4 vCPUs (Intel Xeon).", "Together these used 3.3 vCPU-minutes."]}}